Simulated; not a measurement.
{"series": "CoI2* → CoI* + I*, on the clean faces of conductors", "what_changes": "the face", "about": "These values are gathered from the members' own records, and the series may have further members that aren't given here. A pair of members is compared in the methods that have both. The methods disagree on it if two put it in opposite orders, each by more than any stated margin, and it's otherwise too close to tell if one is within that margin. Signs are counted likewise. A percentage is null where the mean size is within the margin. Agreement between methods doesn't show that they're right.", "quantities": [{"quantity": "the reaction's energy, in eV", "methods_and_checks": ["Plane-wave PAW DFT. rev-vdW-DF2 made the structures and vibrations, from starts that learned potentials proposed, and r²SCAN+rVV10, optB88-vdW and RPBE are single points on those structures. optB88-vdW is close kin to rev-vdW-DF2, so their agreement shows little, and RPBE has no dispersion, so it binds large fragments too weakly. A star marks what is adsorbed. Each fragment is alone in its cell on a clean face, where a film that grows is crowded and rough. Energies are electronic, with no zero-point energy unless they say so. Against 9 binding energies of H, O and small molecules on Ru, Rh and Ir, derived from measurements, the mean absolute error was 0.33 eV (29% of the mean size) in rev-vdW-DF2, 0.49 (43%) in r²SCAN+rVV10, 0.33 (29%) in optB88-vdW and 0.29 (25%) in RPBE. In rev-vdW-DF2, all of them were too strong. RPBE's error is mostly that of NH₃ and two alkanes, which it binds too weakly or not at all. In rev-vdW-DF2, 7 differences between them of over 0.2 eV (0.61 on average) were 25% off, and 100% had the right sign. So rev-vdW-DF2 missed our pass mark (0.2 eV and 25%, with differences under 50% off and 85% right in sign). Trends between faces are barely tested. No measured case had a halogen, a precursor or a large ligand, or was on Mo or a compound. In all 26 whole reactions that were checked against tabulated enthalpies (of metal halides, carbonyls and RuO₄), all four methods put the way from the gaseous precursor to the film too far uphill, by a mean 1.6 to 1.9 eV a molecule (47% to 57% of the mean size). Their spread doesn't show this error, and how it's shared among the steps is unknown."], "members": [{"member": "Co(0001)", "rev-vdW-DF2": 0.04, "r²SCAN+rVV10": 0.02, "optB88-vdW": 0.05, "RPBE": 0.02}, {"member": "CoAl(110)", "note": "CoI2* has a moment, but r²SCAN+rVV10 would make the whole slab a magnet. So that method ran without spin, and its energy includes rev-vdW-DF2's change with spin, of -0.13 eV. CoI* has a moment, but r²SCAN+rVV10 would make the whole slab a magnet. So that method ran without spin, and its energy includes rev-vdW-DF2's change with spin, of -0.58 eV. CoI* had the program's warning on its electronic state: unconfirmed state.", "rev-vdW-DF2": -0.15, "optB88-vdW": -0.15, "RPBE": -0.21}, {"member": "CoSi(100)", "note": "CoI* has a moment, but r²SCAN+rVV10 would make the whole slab a magnet. So that method ran without spin, and its energy includes rev-vdW-DF2's change with spin, of -0.08 eV.", "rev-vdW-DF2": 0.61, "r²SCAN+rVV10": 0.73, "optB88-vdW": 0.57, "RPBE": 0.4}, {"member": "CoSi₂(110)", "rev-vdW-DF2": -1.03, "r²SCAN+rVV10": -1.34, "optB88-vdW": -0.89, "RPBE": -0.99}, {"member": "CoSi₂(111)", "rev-vdW-DF2": -0.04, "r²SCAN+rVV10": -0.04, "optB88-vdW": -0.06, "RPBE": -0.11}]}, {"quantity": "the barrier, as the rise from the reactants to the highest of them, the top and the products, in eV", "methods_and_checks": ["Plane-wave PAW DFT. rev-vdW-DF2 made the structures and vibrations, from starts that learned potentials proposed, and r²SCAN+rVV10, optB88-vdW and RPBE are single points on those structures. optB88-vdW is close kin to rev-vdW-DF2, so their agreement shows little, and RPBE has no dispersion, so it binds large fragments too weakly. A star marks what is adsorbed. Each fragment is alone in its cell on a clean face, where a film that grows is crowded and rough. Energies are electronic, with no zero-point energy unless they say so. Against 15 barriers of small molecules on Ru, Rh, Ir and NiAl, derived from measurements (three are those of functionals that match molecular beams, one of them RPBE), the mean absolute error was 0.41 eV (46% of the mean size) in rev-vdW-DF2, 0.50 (55%) in r²SCAN+rVV10, 0.35 (39%) in optB88-vdW and 0.16 (18%) in RPBE. On average rev-vdW-DF2 put the 7 from the gas 0.56 eV (77%) too low, the 5 splittings on the surface 0.29 eV (31%) too low and the 3 recombinations 0.28 eV (22%) too high. In rev-vdW-DF2, 29 differences between them of over 0.2 eV (0.87 on average) were 58% off, and 86% had the right sign. So rev-vdW-DF2 missed our pass mark (0.2 eV and 25%, with differences under 50% off and 85% right in sign). RPBE met it. Trends between faces are barely tested. No measured case had a halogen, a precursor or a large ligand, or was on Mo or a silicide. In all 26 whole reactions that were checked against tabulated enthalpies (of metal halides, carbonyls and RuO₄), all four methods put the way from the gaseous precursor to the film too far uphill, by a mean 1.6 to 1.9 eV a molecule (47% to 57% of the mean size). Their spread doesn't show this error, and how it's shared among the steps is unknown."], "members": [{"member": "Co(0001)", "note": "In DFT a rough band between a minimum of the reactants and one of the products showed no saddle above both, so the top is the highest minimum on it.", "rev-vdW-DF2": 0.17, "r²SCAN+rVV10": 0.3, "optB88-vdW": 0.17, "RPBE": 0.18}, {"member": "CoAl(110)", "note": "CoI2* has a moment, but r²SCAN+rVV10 would make the whole slab a magnet. So that method ran without spin, and its energy includes rev-vdW-DF2's change with spin, of -0.13 eV. CoI* has a moment, but r²SCAN+rVV10 would make the whole slab a magnet. So that method ran without spin, and its energy includes rev-vdW-DF2's change with spin, of -0.58 eV. CoI* had the program's warning on its electronic state: unconfirmed state. The top has a moment, but r²SCAN+rVV10 would make the whole slab a magnet. So that method ran without spin, and its energy includes rev-vdW-DF2's change with spin, of -0.39 eV. ", "rev-vdW-DF2": 0.41, "optB88-vdW": 0.35, "RPBE": 0.28}, {"member": "CoSi(100)", "note": "CoI* has a moment, but r²SCAN+rVV10 would make the whole slab a magnet. So that method ran without spin, and its energy includes rev-vdW-DF2's change with spin, of -0.08 eV. The top has a moment, but r²SCAN+rVV10 would make the whole slab a magnet. So that method ran without spin, and its energy includes rev-vdW-DF2's change with spin, of -0.01 eV.", "rev-vdW-DF2": 0.71, "r²SCAN+rVV10": 0.85, "optB88-vdW": 0.67, "RPBE": 0.56}, {"member": "CoSi₂(110)", "rev-vdW-DF2": 0.08, "r²SCAN+rVV10": 0.0, "RPBE": 0.09}, {"member": "CoSi₂(111)", "rev-vdW-DF2": 0.37, "r²SCAN+rVV10": 0.38, "optB88-vdW": 0.3, "RPBE": 0.3}]}]}